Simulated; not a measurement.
{"formula": "NH4BH4", "space_group": "Pma2", "property": "refractive index and optical absorption", "method": {"name": "r²SCAN+rVV10 by independent particles, moved to HSE06's gap, without excitons, local fields, phonons or spin–orbit coupling", "program": "dft", "known_error": "In our tests on three crystals of molecules or rare-gas atoms the refractive index was 6 to 9% too high, partly because their relaxed cells are denser than the measured ones."}, "notes": ["The onsets rest on HSE06's gap, which is too narrow in such crystals, and leave out excitons, which lower a real edge and so take back much of that error, or reverse it. In our two tests, that gap lay 0.3 and 0.4 eV above the measured edge of absorption.", "Coordinates of k are in the reciprocal axes of the conventional cell.", "The remaining notes are on the crystal's structure and ground state.", "In a crystal of molecules, the gap in r²SCAN+rVV10 was typically 35 to 45% narrower than by G₀W₀ in our tests."], "values": {"refractive_index_at_long_wavelengths": 1.62, "electronic_permittivity": 2.61, "refractive_index_at_589_nm": 1.63, "refractive_index_at_589_nm_by_polarisation": {"along a": 1.63, "along b": 1.63, "along c": 1.64}, "birefringence_at_long_wavelengths": 0.009, "birefringence_at_589_nm": 0.009, "abbe_number": 50, "onset_of_direct_absorption_at_1_per_μm_eV": 7.49, "onset_above_band_gap_eV": 0.53, "onset_of_direct_absorption_at_10_per_μm_eV": 7.88, "direct_absorption_at_589_nm_per_μm": 0, "efficiency_of_an_ideal_solar_cell_0.5_μm_thick_by_direct_absorption_percent": 0.0}, "structure": {"cell": {"a": 8.289, "b": 4.041, "c": 3.99}, "sites": [["N", "2a", 0, 0, 0], ["H", "2c", 0.25, 0.1774, 0.4932], ["H", "2c", 0.25, 0.4888, 0.878], ["H", "4d", 0.0776, 0.1332, 0.1487], ["H", "4d", 0.0659, 0.8407, 0.8515], ["H", "4d", 0.1301, 0.6041, 0.4595], ["B", "2c", 0.25, 0.4704, 0.572]], "relaxed_in": "r²SCAN+rVV10", "starting_structure": "a calculated one from the Materials Project"}, "ground_state": {"method": "r²SCAN+rVV10", "program": "dft", "energy_above_hull_meV_per_atom": 67, "magnetic_order": "none"}, "notes_on_the_results": {"notes": ["Every transition is moved up by 0.89 eV, which makes the least direct gap 6.96 eV, as in HSE06. That is also its band gap.", "The transition across r²SCAN+rVV10's least direct gap, at the zone-boundary point k = (0, 0.5, 0), is forbidden or nearly so: its Kane energy 2|p|²/m is under 0.01 eV. The first transition at that point whose mean Kane energy is 1 eV or more lies 1.42 eV higher.", "Direct absorption that is under 1 per μm, but can still matter in a thick piece, begins at the least direct gap of 6.96 eV.", "Some polarisation reaches 1 per μm at 7.45 eV, and at 7.67 eV all of them do, a spread of 0.21 eV. By axis, it is first reached at 7.67 eV along a, 7.45 eV along b and 7.60 eV along c.", "Up to 14 eV, the mean ε₂, smoothed by 0.1 eV, has peaks of 6.0 at 9.2 eV and 4.6 at 11.1 eV."]}, "run_times": {"this_property": ["HSE06 single point with band energies (20 atoms, 75 k-points, bands at 7 k-points): 14 s on 16 vCPUs (AMD EPYC).", "r²SCAN+rVV10 single point with independent-particle optics (20 atoms, 144 k-points, 72-point k-mesh for the optics, 58 bands, k·p interpolation between the k-points): 33 s on 4 vCPUs (AMD EPYC).", "r²SCAN+rVV10 single point with independent-particle optics (20 atoms, 144 k-points, 1 k-point for the optics, 31 empty bands): 15 s on 4 vCPUs (AMD EPYC).", "Together these used 6.9 vCPU-minutes."]}}